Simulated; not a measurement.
{"formula": "La3As5O12", "space_group": "I-43m", "property": "electronic permittivity and Born charges", "method": {"name": "HSE06 perturbation theory, with the ions held, on the structure from r²SCAN", "program": "dft", "known_error": "In our tests of HSE06 on 19 crystals without moments, the electronic permittivity was typically 2% from the measured one, and at worst 35% too low."}, "notes": ["The indices and the reflectance, at normal incidence, hold well below the gap and above the vibrations, and the polarisability is by Clausius and Mossotti's relation.", "Tensors have x along a and y in the plane of a and b, and a Born tensor is that of the atom at its site's listed position, with a row for each direction of the field. An element's sites are numbered in the structure's order.", "The remaining notes are on the crystal's structure and ground state.", "The gap in r²SCAN is typically 20 to 30% too narrow, by our tests."], "caution": "Some of these results are doubtful; see the notes after them.", "values": {"electronic_permittivity": 3.92, "refractive_index": 1.98, "principal_refractive_indices": [1.98, 1.98, 1.98], "birefringence": 0.0, "reflectance_below_the_gap": 0.108, "electronic_polarisability_Å3_per_formula_unit": 38.5, "electronic_permittivity_tensor": [[3.92, 0, 0], [0, 3.92, 0], [0, 0, 3.92]], "born_charges_e": [{"site": "La", "mean": 4.14, "tensor": [[5.14, 0, 0], [0, 3.65, 0.13], [0, -0.13, 3.65]]}, {"site": "As1", "mean": 3.04, "tensor": [[3.04, -0.92, -0.92], [-0.92, 3.04, -0.92], [-0.92, -0.92, 3.04]]}, {"site": "As2", "mean": 3.32, "tensor": [[2.03, 0, 0], [0, 3.96, -0.54], [0, -0.54, 3.96]]}, {"site": "O1", "mean": -2.35, "tensor": [[-2.49, -0.06, -0.84], [-0.06, -2.49, -0.84], [-0.62, -0.62, -2.09]]}, {"site": "O2", "mean": -2.39, "tensor": [[-2.6, -1.11, -0.18], [-1.11, -2.6, -0.18], [-1.15, -1.15, -1.99]]}]}, "structure": {"cell": {"a": 10.937}, "sites": [["La", "12d", 0.25, 0.5, 0], ["As", "8c", 0.2556, 0.2556, 0.2556], ["As", "12e", 0.2852, 0, 0], ["O", "24g", 0.0883, 0.0883, 0.3854], ["O", "24g", 0.1421, 0.1421, 0.6745]], "relaxed_in": "r²SCAN", "starting_structure": "a guess, made by putting other elements into a known structure and scaling its cell"}, "ground_state": {"method": "r²SCAN", "program": "dft", "energy_above_hull_meV_per_atom": 88, "magnetic_order": "none"}, "notes_on_the_results": {"notes": ["The structure's stability wasn't tested in HSE06. In r²SCAN a vibration at Γ is imaginary, at 131i cm⁻¹.", "The remaining notes are on the crystal's structure and ground state.", "Another structure of this formula, one built by analogy with a form of Gd₃As₅O₁₂, in space group R3m, lies 14 meV per atom below the crystal."]}, "run_times": {"this_property": ["HSE06 single point (40 atoms, 2×2×2 k-mesh): 19 s on 16 vCPUs (AMD EPYC).", "HSE06 DFPT permittivity and Born charges with their ground state (40 atoms, 2×2×2 k-mesh, further k-points of its own for the field's response): 2.2 min on 32 vCPUs (Intel Xeon).", "Together these used 75 vCPU-minutes."]}}